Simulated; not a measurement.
{"formula": "La2Pd3PtSn2", "space_group": "P3m1", "property": "plasma frequency and Fermi velocity", "method": {"name": "r²SCAN", "program": "The DFT code and BoltzTraP2 26.3.1", "known_error": "In our tests on 28 metals, its plasma frequencies missed the measured ones by 13% in the median and were mostly too high, most of all in the magnets Fe and FeSn, at 1.7 and 2.6 times the measured."}, "notes": ["BoltzTraP2 interpolated the bands from 396 irreducible k-points. The sums over the Fermi surface are at 300 K, without spin–orbit coupling. The plasma frequency is Drude's, unscreened. All electrons are taken to have one mean free path λ, which isn't calculated. Correlations that make electrons heavier are left out."], "structure": {"cell": {"a": 4.635, "c": 9.545}, "sites": [["La", "1a", 0, 0, 0], ["La", "1b", "1/3", "2/3", 0.4961], ["Pd", "1a", 0, 0, 0.3268], ["Pd", "1a", 0, 0, 0.6749], ["Pd", "1b", "1/3", "2/3", 0.8169], ["Pt", "1b", "1/3", "2/3", 0.1735], ["Sn", "1c", "2/3", "1/3", 0.2464], ["Sn", "1c", "2/3", "1/3", 0.746]], "relaxed_in": "r²SCAN", "starting_structure": "a calculated one from the Open Quantum Materials Database"}, "values": {"plasma_frequency_eV": 4.77, "rms_fermi_velocity_1e5_m_per_s": 5.77, "resistivity_times_mean_free_path_1e-16_ohm_m2": 13.5, "lowest_plasma_frequency_eV": 3.66, "highest_plasma_frequency_eV": 5.24, "resistivity_times_mean_free_path_along_best_axis_1e-16_ohm_m2": 11.5, "resistivity_times_mean_free_path_along_worst_axis_1e-16_ohm_m2": 20.1}, "ground_state": {"method": "r²SCAN", "program": "dft", "energy_above_hull_meV_per_atom": 38, "magnetic_order": "none"}, "notes_on_the_results": {"notes": ["The plasma frequency is 5.24 eV in the ab plane and 3.66 along c, with a root mean square of 4.77. On their own k-mesh, these sums have 0.58 states per eV and atom at the Fermi level.", "The resistivity times λ is 11.5 × 10⁻¹⁶ Ω m² in the ab plane and 20.1 along c, with a harmonic mean of 13.5."]}, "run_times": {"this_property": ["r²SCAN single point with band energies (8 atoms, 300 k-points, bands at 58 k-points): 30 s on 4 vCPUs (AMD EPYC).", "r²SCAN single point with band energies, 4 runs (8 atoms, 300 k-points): from 13 s (bands at 136 k-points) to 26 s (bands at 320 k-points) on 16 vCPUs (AMD EPYC), summing to 83 s.", "BoltzTraP2, band interpolation and Boltzmann transport, 3 runs (8 atoms, 7 bands): from 8 s (58 irreducible k-points) to 8 s (396 irreducible k-points) on 4 vCPUs (AMD EPYC), summing to 24 s.", "Together these used 26 vCPU-minutes."]}}